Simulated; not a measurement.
{"material": "amorphous SiO₂/largely crystalline HfO₂ with an oxide layer of 75% Ta and 25% Pr", "family": "dipole layers between amorphous silica and largely crystalline hafnia", "design": {"dopant": "Pr", "codopant": "Ta", "share": 75}, "added_cations_1e14_per_cm2": {"Pr": 1.81, "Ta": 5.44}, "method": "Learned potentials made this structure. NEP89 quenched the two films, and PET-MAD relaxed them, and then, with every mass set to 25 u, melted the middle of the stack at 5000 K, held it at 3200 K for 4.5 ps, cooled it to 1400 K in 9 ps and then to 100 K, and relaxed it. r²SCAN in our DFT code at 500 eV (PAW, Γ point, dipole correction) then relaxed it for up to 12 steps, towards 0.12 eV/Å. Atoms tagged 0 stayed where the potentials put them, and those tagged 2 moved as one body. The undoped stacks' and crystalline oxides' values were calculated beforehand in our DFT code, with the same PAW files. A threshold shift is the vacuum step of a blank, which is the same stack with a layer of HfO₂, less this stack's. The learned potential is poor for open 4f shells, so it melted La in place of Pr, and only the DFT relaxation tells the two apart. There Pr is trivalent, with its 4f electrons held in the core, so their levels are left out of the gap.", "check_against_measurements": "This method missed its check: for six elements, differences between mean shifts were 0.32 V off, where 0.25 was allowed and predicting no change gives 0.44. That supports a large change's direction, and not its size. The other quantities are unchecked. No measured shift was compared for Pr.", "limits": "There is no silicon channel, gate metal or fixed charge, and the layer was put at the interface by hand. The potentials have no explicit long-range electrostatics. PET-MAD's energies favour large dipoles more than r²SCAN's do, so it probably exaggerates differences between layers. The slab's free faces can set its gap. The melt's height is fixed by an assumed volume for each oxide, which the added thickness mostly repeats.", "note": "This is one small glass. Its step scatters from glass to glass by 0.6 to 1.2 V, depending on the layer, so only the mean of many is a prediction. A state's shares are as our DFT code divides it among the atoms, and another division would give other shares.", "caution": "Some of these results are doubtful; see the notes after them.", "zero_of_the_shifts": "The blank only adds HfO₂ to HfO₂, which should shift nothing, yet its vacuum step lies 0.26 ± 0.05 V from that of the stack with no layer, for an unknown cause. So the zero of these shifts is unsure by about that much, and those from the blank were mostly more negative than the measured ones. This layer's mean shift is negative from the blank and positive from the stack with no layer, so the calculation doesn't show which way it moves a threshold.", "threshold_shift_of_all_cells_V": {"mean": -0.26, "standard_error": 0.074, "cells": 127, "mean_from_the_stack_with_no_layer": 0.009}, "r2SCAN": {"vacuum_step_hafnia_less_silica_eV": -1.05, "slab_gap_eV": 3.637, "highest_filled_state_shares": {"O": 0.94, "Si": 0.0, "Hf": 0.06, "Ta": 0.0, "Pr": 0.0}, "lowest_empty_state_shares": {"O": 0.34, "Si": 0.01, "Hf": 0.03, "Ta": 0.61, "Pr": 0.0}, "threshold_shift_V": -0.775, "largest_force_left_eV_per_angstrom": 0.058, "dopants": {"Pr": {"effective_coordination_number": 6.39, "oxygen_bond_angstrom": 2.464, "share_of_its_oxygens_on_Si": 0.2, "share_of_its_oxygens_on_Hf": 0.73}, "Ta": {"effective_coordination_number": 5.03, "oxygen_bond_angstrom": 1.937, "share_of_its_oxygens_on_Si": 0.38, "share_of_its_oxygens_on_Hf": 0.42}}, "Si_O_Si_bridges": 42, "oxygens_on_one_Si": 12, "O_O_bonds": 0}, "structure_from_the_learned_potentials": {"cell_angstrom": [10.5, 10.5, 30.0], "elements": "O Si O O O O O O Si Si O O O Si O O O Si O O Si O O O Si Si O Si Si Si Si O O O O O O Si Si O Si O Si O O O O O Si Si O O O Si O O O Si O O Si O Si O O Si Si O O O O O Hf O O O Hf O O O O O O O O O Hf O Hf O O O O O O O Hf O O O O O Hf O Hf O O O Hf O Hf Hf Hf O O O Hf O Hf Hf O O O Hf Hf O Hf O Hf O O Hf O O O Hf O Hf Hf Hf O Hf O O O Ta O O O O O O O Ta O O O O O Ta Ta O O Ta Pr O O Ta O Pr", "tags": "11000011000111110101000110110001100010001001010111000100100101010110100021211122221122221212212211122111121222221212111121122122212211111212211111111111111111111111111111", "positions_angstrom": [[8.977, 3.145, 12.315], [0.682, 1.281, 9.488], [7.84, 9.416, 5.881], [8.157, 5.403, 7.67], [1.144, 0.239, 6.128], [3.814, 4.537, 5.868], [7.214, 8.886, 10.295], [7.046, 0.882, 9.764], [5.002, 1.686, 6.403], [2.759, 5.348, 6.831], [5.724, 2.92, 5.658], [2.084, 6.657, 14.167], [4.803, 9.882, 10.165], [4.612, 9.518, 11.72], [4.246, 7.676, 18.829], [5.353, 5.9, 10.226], [7.448, 3.324, 9.179], [9.548, 6.768, 15.422], [1.737, 1.59, 8.25], [1.336, 0.758, 13.351], [8.158, 5.497, 6.043], [0.932, 2.723, 5.93], [3.029, 6.828, 6.25], [9.38, 4.736, 10.145], [8.35, 8.299, 11.29], [9.995, 9.21, 8.933], [9.717, 8.481, 10.385], [10.114, 3.758, 11.26], [6.322, 9.556, 6.447], [4.019, 7.942, 6.865], [8.679, 4.283, 8.721], [0.332, 7.746, 15.923], [7.595, 6.807, 11.49], [1.177, 5.092, 6.73], [6.14, 9.698, 8.065], [0.122, 8.522, 5.885], [3.29, 1.743, 11.967], [4.744, 5.787, 8.727], [5.435, 4.437, 6.112], [9.903, 0.354, 8.983], [1.952, 7.701, 15.393], [5.652, 0.36, 5.787], [0.051, 3.935, 6.508], [2.372, 9.129, 14.737], [9.838, 3.474, 7.902], [5.362, 2.518, 10.648], [8.956, 8.503, 7.921], [1.427, 0.389, 10.624], [2.217, 0.518, 12.011], [6.278, 2.228, 9.319], [4.578, 7.365, 8.302], [5.369, 8.294, 6.033], [9.338, 4.465, 5.554], [5.98, 6.652, 11.547], [8.583, 6.984, 5.643], [2.973, 9.179, 6.774], [0.232, 2.58, 10.337], [1.333, 9.26, 6.732], [5.412, 1.902, 7.949], [3.264, 4.364, 14.046], [9.041, 8.372, 6.299], [5.421, 0.286, 12.465], [1.845, 1.586, 6.63], [5.547, 5.685, 12.783], [5.596, 4.886, 7.674], [4.898, 1.858, 12.077], [6.323, 9.964, 9.587], [3.397, 1.702, 6.221], [8.411, 9.004, 12.712], [3.217, 5.222, 8.414], [0.969, 8.95, 8.288], [6.674, 5.241, 5.413], [6.421, 7.733, 24.16], [5.156, 9.212, 16.148], [10.378, 5.995, 24.534], [8.538, 3.151, 16.775], [0.611, 9.389, 18.015], [9.069, 2.466, 20.744], [2.32, 9.491, 24.581], [5.124, 9.482, 24.53], [2.638, 4.236, 22.757], [10.419, 4.246, 22.57], [4.163, 9.493, 21.018], [6.319, 2.633, 20.337], [2.32, 5.985, 24.575], [7.894, 0.736, 22.769], [6.42, 0.734, 24.157], [7.566, 9.487, 24.587], [0.127, 4.301, 20.44], [10.425, 0.738, 22.574], [7.226, 4.193, 14.498], [10.37, 2.498, 24.524], [2.644, 0.736, 22.766], [9.568, 9.461, 20.981], [5.175, 7.728, 22.572], [7.897, 7.741, 22.776], [8.953, 1.15, 16.795], [3.851, 4.441, 18.941], [8.243, 1.31, 14.738], [5.167, 4.232, 22.564], [2.314, 2.49, 24.576], [7.437, 1.209, 18.232], [5.179, 0.677, 20.441], [9.562, 0.139, 18.604], [2.687, 6.13, 19.196], [10.427, 7.752, 22.581], [2.354, 10.021, 17.09], [7.891, 4.242, 22.764], [3.758, 5.985, 23.047], [7.561, 2.487, 24.575], [9.009, 5.991, 23.06], [1.17, 4.239, 24.154], [7.067, 5.862, 16.962], [5.173, 0.729, 22.569], [1.113, 2.538, 20.388], [5.123, 5.978, 24.526], [5.43, 7.77, 20.506], [10.341, 3.418, 14.85], [10.389, 7.554, 20.494], [7.785, 2.978, 19.028], [5.119, 2.486, 24.523], [0.323, 2.261, 17.449], [6.879, 7.503, 17.979], [1.176, 7.741, 24.164], [1.171, 0.74, 24.158], [3.899, 6.115, 20.89], [3.76, 9.486, 23.052], [7.566, 5.984, 24.585], [9.004, 2.491, 23.05], [6.414, 6.074, 20.574], [10.376, 9.499, 24.545], [3.754, 2.486, 23.046], [3.878, 2.19, 20.777], [6.609, 4.528, 18.421], [6.596, 9.448, 20.066], [7.849, 9.23, 18.482], [0.091, 0.035, 16.096], [6.416, 4.235, 24.152], [10.406, 0.841, 20.473], [9.013, 9.491, 23.064], [2.645, 7.738, 22.769], [5.308, 4.458, 20.326], [9.388, 4.27, 18.853], [9.282, 5.981, 20.951], [8.037, 7.334, 15.311], [1.728, 0.374, 15.209], [2.851, 7.484, 16.725], [1.308, 5.953, 20.681], [1.327, 4.882, 16.031], [3.07, 9.623, 12.137], [0.742, 4.379, 12.28], [5.45, 5.444, 15.78], [5.265, 8.069, 12.054], [10.428, 4.067, 17.124], [2.714, 1.742, 15.815], [9.2, 5.679, 16.641], [1.452, 7.885, 19.105], [5.392, 2.766, 13.312], [1.417, 0.095, 19.42], [3.991, 9.097, 17.502], [5.151, 4.522, 14.153], [10.099, 5.963, 14.146], [1.27, 4.604, 18.536], [1.319, 4.912, 14.106], [2.623, 2.21, 18.609], [9.493, 8.101, 18.684], [8.009, 9.824, 16.576], [8.624, 3.053, 14.173], [4.437, 0.189, 18.58], [7.105, 9.402, 14.53]]}, "structure_after_r2SCAN": {"cell_angstrom": [10.5, 10.5, 30.0], "elements": "O Si O O O O O O Si Si O O O Si O O O Si O O Si O O O Si Si O Si Si Si Si O O O O O O Si Si O Si O Si O O O O O Si Si O O O Si O O O Si O O Si O Si O O Si Si O O O O O Hf O O O Hf O O O O O O O O O Hf O Hf O O O O O O O Hf O O O O O Hf O Hf O O O Hf O Hf Hf Hf O O O Hf O Hf Hf O O O Hf Hf O Hf O Hf O O Hf O O O Hf O Hf Hf Hf O Hf O O O Ta O O O O O O O Ta O O O O O Ta Ta O O Ta Pr O O Ta O Pr", "tags": "11000011000111110101000110110001100010001001010111000100100101010110100021211122221122221212212211122111121222221212111121122122212211111212211111111111111111111111111111", "positions_angstrom": [[8.843, 3.184, 12.28], [0.673, 1.27, 9.464], [7.84, 9.416, 5.881], [8.157, 5.403, 7.67], [1.144, 0.239, 6.128], [3.814, 4.537, 5.868], [7.299, 8.879, 10.272], [7.106, 0.873, 9.727], [5.002, 1.686, 6.403], [2.759, 5.348, 6.831], [5.724, 2.92, 5.658], [1.966, 6.56, 13.783], [4.876, 9.868, 10.146], [4.655, 9.485, 11.683], [4.148, 7.394, 18.415], [5.353, 5.889, 10.212], [7.448, 3.324, 9.179], [9.444, 6.589, 15.158], [1.737, 1.59, 8.25], [1.3, 0.75, 13.176], [8.158, 5.497, 6.043], [0.932, 2.723, 5.93], [3.029, 6.828, 6.25], [9.359, 4.748, 10.128], [8.417, 8.215, 11.245], [9.995, 9.21, 8.933], [9.779, 8.413, 10.346], [9.999, 3.691, 11.216], [6.322, 9.556, 6.447], [4.019, 7.942, 6.865], [8.679, 4.283, 8.721], [0.229, 7.597, 15.606], [7.615, 6.747, 11.41], [1.177, 5.092, 6.73], [6.14, 9.698, 8.065], [0.122, 8.522, 5.885], [3.355, 1.688, 11.94], [4.744, 5.787, 8.727], [5.435, 4.437, 6.112], [9.903, 0.354, 8.983], [1.818, 7.604, 15.001], [5.652, 0.36, 5.787], [0.051, 3.935, 6.508], [2.2, 9.047, 14.383], [9.838, 3.474, 7.902], [5.409, 2.473, 10.645], [8.956, 8.503, 7.921], [1.505, 0.379, 10.519], [2.264, 0.484, 11.914], [6.304, 2.206, 9.305], [4.578, 7.365, 8.302], [5.369, 8.294, 6.033], [9.338, 4.465, 5.554], [6.008, 6.614, 11.521], [8.583, 6.984, 5.643], [2.973, 9.179, 6.774], [0.083, 2.495, 10.306], [1.333, 9.26, 6.732], [5.412, 1.902, 7.949], [3.217, 4.259, 13.856], [9.041, 8.372, 6.299], [5.47, 0.229, 12.458], [1.845, 1.586, 6.63], [5.543, 5.65, 12.734], [5.596, 4.886, 7.674], [4.956, 1.806, 12.066], [6.395, 9.95, 9.576], [3.397, 1.702, 6.221], [8.53, 8.878, 12.668], [3.217, 5.222, 8.414], [0.969, 8.95, 8.288], [6.674, 5.241, 5.413], [6.274, 7.432, 23.743], [5.077, 8.964, 15.746], [10.23, 5.694, 24.116], [8.509, 2.908, 16.338], [0.555, 9.087, 17.654], [8.96, 2.18, 20.379], [2.172, 9.19, 24.163], [4.977, 9.181, 24.112], [2.491, 3.934, 22.339], [10.271, 3.945, 22.153], [4.026, 9.189, 20.593], [6.205, 2.369, 19.998], [2.173, 5.684, 24.157], [7.746, 0.435, 22.352], [6.272, 0.433, 23.739], [7.418, 9.186, 24.169], [0.042, 4.004, 20.058], [10.277, 0.436, 22.156], [7.124, 4.224, 14.575], [10.223, 2.197, 24.107], [2.496, 0.435, 22.348], [9.36, 9.155, 20.534], [5.027, 7.426, 22.154], [7.749, 7.439, 22.358], [8.9, 0.893, 16.477], [3.764, 4.144, 18.525], [8.108, 1.158, 14.466], [5.02, 3.931, 22.146], [2.166, 2.189, 24.158], [7.399, 0.989, 17.916], [5.053, 0.374, 20.054], [9.533, -0.118, 18.241], [2.591, 5.836, 18.821], [10.279, 7.451, 22.163], [2.288, 9.817, 16.77], [7.743, 3.941, 22.346], [3.611, 5.684, 22.63], [7.414, 2.186, 24.158], [8.861, 5.689, 22.642], [1.023, 3.938, 23.736], [6.988, 5.699, 16.668], [5.026, 0.428, 22.151], [0.996, 2.238, 19.996], [4.976, 5.677, 24.108], [5.341, 7.495, 20.087], [10.296, 3.263, 14.62], [10.289, 7.243, 20.09], [7.678, 2.728, 18.738], [4.972, 2.184, 24.105], [0.267, 2.007, 17.084], [6.797, 7.305, 17.779], [1.029, 7.439, 23.746], [1.023, 0.438, 23.741], [3.788, 5.828, 20.479], [3.612, 9.185, 22.635], [7.419, 5.682, 24.167], [8.856, 2.19, 22.633], [6.294, 5.786, 20.225], [10.228, 9.197, 24.127], [3.607, 2.185, 22.628], [3.759, 1.904, 20.376], [6.547, 4.279, 18.057], [6.486, 9.222, 19.772], [7.824, 9.018, 18.258], [0.002, -0.204, 15.771], [6.269, 3.934, 23.734], [10.336, 0.552, 20.084], [8.865, 9.19, 22.647], [2.497, 7.437, 22.351], [5.19, 4.182, 19.939], [9.304, 3.966, 18.475], [9.169, 5.69, 20.523], [7.924, 7.144, 15.083], [1.66, 0.278, 15.01], [2.756, 7.344, 16.289], [1.207, 5.659, 20.311], [1.272, 4.784, 15.778], [3.107, 9.585, 12.04], [0.741, 4.245, 12.095], [5.23, 5.441, 15.672], [5.346, 8.057, 12.046], [10.378, 3.834, 16.776], [2.711, 1.603, 15.658], [9.153, 5.482, 16.374], [1.379, 7.559, 18.707], [5.471, 2.704, 13.297], [1.352, -0.26, 19.118], [3.926, 8.83, 17.112], [5.077, 4.478, 14.076], [9.998, 5.785, 13.887], [1.202, 4.294, 18.204], [1.271, 4.796, 13.872], [2.56, 1.941, 18.229], [9.439, 7.826, 18.286], [7.932, 9.588, 16.337], [8.464, 2.979, 14.152], [4.367, -0.059, 18.174], [7.034, 9.285, 14.307]]}, "notes_on_the_results": {"known_limit": "Where our DFT code holds a lanthanide's 4f shell in the core, it uses pslibrary's PAW files with an added f projector. That projector was set by agreement with VASP, so a repeat in VASP isn't wholly independent. "}, "run_times": ["melt and quench of 2 cells with the learned potential PET-MAD, 64 runs (170 atoms): 3,091 to 5,997 s each on 4 vCPUs (AMD EPYC, Intel Xeon).", "r²SCAN relaxation in our DFT code, 128 runs (170 atoms): 136 to 836 s each on 16 vCPUs (AMD EPYC, Intel Xeon).", "HSE06 single point in our DFT code, 4 runs (170 atoms): 491 to 578 s each on 16 vCPUs (AMD EPYC)."]}